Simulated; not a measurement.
{"formula": "Co2RuZnN", "space_group": "P4/mmm", "property": "relaxed structure and formation energy", "method": {"name": "r²SCAN", "program": "dft", "known_error": "On magnetic metals in our tests, it missed measured formation enthalpies by 0.08 eV per atom and volumes by 2% on average. Its competing phases and elements may have used any of our builds. Put on one zero, their energies agreed within 0.13 meV per atom in nine of ten, but about one magnetic run in fifty ended in another state."}, "notes": ["A learned potential took the relaxation's first steps, and DFT finished it. No distortion of lower symmetry was looked for, except any that an order of spins or orbitals brings, so the crystal may be unstable against one.", "The hull is built from a list of measured and predicted phases of these elements, in the same method. Most of those were relaxed by a learned potential and then loosely by DFT, which in a few left the potential's cell as it was.", "In our tests the cohesive energies of 22 transition metals missed by 0.4 eV per atom on average, and a compound carries its elements' errors in proportion.", "The states at the Fermi level are averaged over about 0.1 eV.", "Our list of phases has no other structure of this formula, so none was compared.", "r²SCAN can give a metal moments that are too large, or that the real one lacks, and can choose the wrong order."], "structure": {"cell": {"a": 3.743, "c": 3.96}, "sites": [["Co", "2e", 0, 0.5, 0.5], ["Ru", "1a", 0, 0, 0], ["Zn", "1c", 0.5, 0.5, 0], ["N", "1b", 0, 0, 0.5]], "relaxed_in": "r²SCAN", "before_relaxation": {"source": "a calculated one from the Alexandria database", "space_group": "P4/mmm", "cell": {"a": 3.77, "c": 3.983}, "sites": [["Co", "2e", 0, 0.5, 0.5], ["Ru", "1a", 0, 0, 0], ["Zn", "1c", 0.5, 0.5, 0], ["N", "1b", 0, 0, 0.5]]}}, "values": {"formation_energy_eV_per_atom": -0.002, "energy_above_hull_meV_per_atom": 48, "cohesive_energy_eV_per_atom": 4.4, "band_gap_eV": 0.0, "states_at_fermi_level_per_eV_per_atom": 0.45, "unenhanced_sommerfeld_coefficient_mJ_per_K2_per_mol_of_atoms": 1.06, "density_g_per_cm3": 8.93, "volume_Å3_per_atom": 11.1, "magnetic_order": "antiferromagnetic", "kind_of_order_is_decided_in_this_method": true, "net_moment_μB_per_formula_unit": 0.0, "dimensions_of_bonding": 3, "is_polar": false, "nearest_neighbours_Å": {"Co–N": 1.87, "Ru–N": 1.98, "Ru–Zn": 2.65}, "neighbours": {"Co": "2 N at 1.87 Å (180° apart), 4 Co at 2.65 Å, 4 Ru at 2.72 Å and 4 Zn at 2.72 Å", "Ru": "2 N at 1.98 Å (180° apart), 4 Zn at 2.65 Å and 8 Co at 2.72 Å", "Zn": "4 Ru at 2.65 Å and 8 Co at 2.72 Å [cuboctahedron]", "N": "4 Co at 1.87 Å and 2 Ru at 1.98 Å [NCo₄Ru₂ octahedron]"}, "shortest_distances_of_other_pairs_Å": {"Ru–Ru": 3.74, "Zn–Zn": 3.74}, "lowest_mixture_of_other_formulas": [{"formula": "Co3ZnN", "space_group": "Pm-3m", "share_of_atoms": 0.667, "formation_energy_eV_per_atom": -0.05, "structure_is_by_analogy": true}, {"formula": "Ru", "share_of_atoms": 0.178}, {"formula": "RuZn3", "space_group": "I4/mmm", "share_of_atoms": 0.089, "formation_energy_eV_per_atom": -0.175, "structure_is_from": "the Materials Project"}, {"formula": "N2", "space_group": "Pa-3", "share_of_atoms": 0.067, "formation_energy_eV_per_atom": -0.016, "structure_is_from": "the Materials Project"}], "energy_above_that_mixture_meV_per_atom": 48}, "notes_on_the_results": {"notes": ["The formation energy is relative to ferromagnetic fcc Co (lower in r²SCAN than its usual form), hcp Ru, hcp Zn and N₂ molecules."]}, "run_times": {"relaxation_and_ground_state": ["The learned potential PET-OMat, first guess at the structure, which DFT may not use (5 atoms): 9 s on 4 vCPUs (AMD EPYC).", "r²SCAN single point, 10 runs: from 3 s (5 atoms, 768 k-points, light settings) to 63 s (10 atoms, 784 k-points, spin-polarised) on 4 vCPUs, summing to 2.3 min.", "r²SCAN single point, 3 runs (spin-polarised): from 10 s to 13 s (both of those: 20 atoms, 192 k-points, light settings) on 16 vCPUs (AMD EPYC), summing to 34 s.", "r²SCAN relaxation (5 atoms, 686 k-points, spin-polarised, 5 steps): 26 s on 4 vCPUs (Intel Xeon).", "r²SCAN relaxation (10 atoms, 7×7×7 k-mesh, spin-polarised, 6 steps): 19 s on 16 vCPUs (AMD EPYC).", "r²SCAN single point (10 atoms, 432 k-points, spin-polarised, light settings): 74 s on 4 vCPUs (Intel Xeon).", "r²SCAN single point with band energies (10 atoms, 784 k-points, bands at 205 k-points, spin-polarised): 20 s on 16 vCPUs (AMD EPYC).", "Together these used 36 vCPU-minutes."]}}